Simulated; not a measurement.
{"formula": "Ag2TeSe2S", "space_group": "Cc", "property": "refractive index and optical absorption", "method": {"name": "r²SCAN+rVV10 by independent particles, moved to HSE06's gap, without excitons, local fields, phonons or spin–orbit coupling", "program": "dft", "known_error": "In our tests on 54 crystals with direct gaps over 1.2 eV, it missed the refractive index measured below the gap by 3% on average, while Abbe numbers were about a quarter too high, and absorption near the edge was often only half the measured."}, "notes": ["Local fields, which are strong in a molecule or a molecular ion, would lower the index most along its bonds, and can halve the birefringence. If p, d or f levels of Te form a band edge, spin–orbit coupling mixes them, which can brighten a weak or forbidden transition, though not one that parity forbids, and can shrink the spread between polarisations.", "The onsets share the error of HSE06's gap. In our tests on 80 compounds of Cu or Ag, HSE06 missed the measured gap by 0.35 eV on average, and was usually too narrow.", "Coordinates of k are in the reciprocal axes of the conventional cell.", "The remaining notes are on the crystal's structure and ground state.", "r²SCAN+rVV10 puts Cu's and Ag's filled d levels too high, so such a compound's gap is typically 0.6 to 1.1 eV too narrow, and can close."], "caution": "Some of these results are doubtful; see the notes after them.", "structure": {"cell": {"a": 6.878, "b": 11.941, "c": 7.111, "beta": 109.35}, "sites": [["Ag", "4a", -0.0087, 0.0714, -0.014], ["Ag", "4a", 0, 0.2633, 0.5], ["Te", "4a", -0.0012, 0.4154, 1.0071], ["Se", "4a", 0.2067, 0.244, 0.1808], ["Se", "4a", 0.2404, 0.102, 0.7061], ["S", "4a", 0.2353, 0.4462, 0.7063]], "relaxed_in": "r²SCAN+rVV10", "starting_structure": "a calculated one from the Open Quantum Materials Database"}, "values": {"refractive_index_at_long_wavelengths": 3.97, "electronic_permittivity": 15.7, "refractive_index_at_589_nm": 4.27, "refractive_index_at_589_nm_by_polarisation": {"at 48° from c": 3.7, "along b": 3.92, "at 28° from a": 5.18}, "birefringence_at_long_wavelengths": 0.147, "birefringence_at_589_nm": 1.476, "abbe_number": null, "onset_of_direct_absorption_at_1_per_μm_eV": 1.12, "onset_above_band_gap_eV": 0.09, "onset_of_direct_absorption_at_10_per_μm_eV": 1.46, "direct_absorption_at_589_nm_per_μm": 41, "efficiency_of_an_ideal_solar_cell_0.5_μm_thick_by_direct_absorption_percent": 29.4}, "ground_state": {"method": "r²SCAN+rVV10", "program": "dft", "energy_above_hull_meV_per_atom": 15, "magnetic_order": "none"}, "notes_on_the_results": {"notes": ["Every transition is moved up by 0.49 eV, which makes the least direct gap 1.10 eV, as in HSE06. The band gap in HSE06 is 1.03 eV, and without phonons nothing is absorbed between the two.", "The transition across r²SCAN+rVV10's least direct gap, at a point near k = (0, 0.92, 0), is weak: its Kane energy 2|p|²/m is 0.59 eV, as a mean over polarisations. The first transition at that point whose mean Kane energy is 1 eV or more lies 1.23 eV higher.", "Some polarisation reaches 1 per μm at 1.10 eV, and at 1.23 eV all of them do, a spread of 0.13 eV. The first polarisation lies at 40° from a and the last at 15° from c, 84° apart.", "Up to 8 eV, the mean ε₂, smoothed by 0.1 eV, has a peak of 19 at 2.5 eV.", "Light of 589 nm lies above the direct gap, so the index there is the real part of a complex one, which we haven't tested and which can change fast with the wavelength. The mean index doesn't rise from 656 nm to 486, where it is 4.35 and 3.77, so it has no Abbe number.", "Sunlight (AM1.5G) offers 46.4 mA/cm² above the band gap of 1.03 eV, of which a film 500 nm thick on a mirror, with no reflection at its front, absorbs 43.1 by direct transitions. With only the radiative loss of a perfect absorber with that gap, a film's efficiency would be 29.4%.", "Spin–orbit coupling, which is left out, narrows the least direct gap by 0.14 eV, and may move the onsets by as much.", "The remaining notes are on the crystal's structure and ground state.", "The crystal's relaxation moved far from the starting structure.", "Another structure of this formula, one from OQMD in space group Cc too but with its atoms arranged differently, lies 12 meV per atom below the crystal."]}, "run_times": {"this_property": ["HSE06 single point with band energies (12 atoms, 4×4×4 k-mesh, bands at 8 k-points): 71 s on 16 vCPUs (AMD EPYC).", "HSE06 single point (12 atoms, 4×4×4 k-mesh): 37 s on 16 vCPUs (AMD EPYC).", "r²SCAN+rVV10 single point with independent-particle optics (12 atoms, 5×5×5 k-mesh, 144 bands, k·p interpolation between the k-points): 37 s on 16 vCPUs (AMD EPYC).", "r²SCAN+rVV10 single point with independent-particle optics (12 atoms, 5×5×5 k-mesh, 1 k-point for the optics, 18 empty bands): 30 s on 16 vCPUs (AMD EPYC).", "Together these used 47 vCPU-minutes."]}}